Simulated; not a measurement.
{"formula": "Sr4Ru3O12", "space_group": "Pmn2_1", "property": "orbital make-up of the electronic states", "method": {"name": "r²SCAN, with Löwdin's projections of the states", "program": "our DFT code", "known_error": "In our tests on 61 crystals, our DFT code and VASP agreed within 0.05 eV on a centre and 1 point on a share nine times in ten, but another choice of orbitals often changes a share by 10 to 60% of itself, and typically moves a centre by 0.1 eV, or by 0.3 for an early metal's d and 0.7 for a metal's p."}, "notes": ["Our DFT code projects the states on free atoms' orbitals, made orthogonal by Löwdin's method, and our own script averages over energy, so counts and shares are approximate.", "A shell's centre is the mean energy of the middle 80% of its filled states, over all its element's atoms, and its marks are the means around their 10% and 90% points. Its count includes its share of the bonds, so a formally empty shell has one too.", "What a shell has below the lowest energy that is counted, as in the 2s bands of N, O and F, is left out, so its count can be short.", "Energies are from the Fermi level, and states are counted down to −12 eV. A shell may have gaps between its marks, so its centre is a mean and needn't be a level. Weight in a distant band can pull a mark far out, and the centre too.", "Densities of states are of both spins, and are converged to about 5%, except beside narrow peaks and in dips. Those at the Fermi level are averaged over about 0.1 eV, so beside a steep edge they take in its tail.", "The rest of the states lies in shells that aren't named, such as most elements' outer s, or in no orbital, as between the atoms. Most metals' empty p shells aren't projected on, so their neighbours' counts and shares take in part of that weight.", "The empty d shell of Sr is projected on for the shares, and not for the counts.", "The d shell of Sr is wide enough to take in part of the neighbours' states, so its weight at the Fermi level can be too high.", "The remaining notes are on the crystal's structure and ground state.", "Without a U, r²SCAN can turn an insulating oxide or halide with moments into a metal.", "r²SCAN can give a metal moments that are too large, or that the real one lacks, and can choose the wrong order."], "caution": "The crystal's structure or ground state is in some doubt; see the notes after the results.", "structure": {"cell": {"a": 5.489, "b": 18.2, "c": 9.719}, "sites": [["Sr", "2a", 0, 0.0024, 0], ["Sr", "2a", 0, 0.1144, 0.3082], ["Sr", "2a", 0, 0.2597, 0.6613], ["Sr", "2a", 0, 0.3808, 0.9871], ["Sr", "2a", 0, 0.4969, 0.3335], ["Sr", "2a", 0, 0.6068, 0.0103], ["Sr", "2a", 0, 0.7534, 0.6617], ["Sr", "2a", 0, 0.8852, 0.3491], ["Ru", "2a", 0, 0.0618, 0.664], ["Ru", "2a", 0, 0.1877, 0.9923], ["Ru", "2a", 0, 0.3096, 0.3275], ["Ru", "2a", 0, 0.5591, 0.662], ["Ru", "2a", 0, 0.6842, 0.3228], ["Ru", "2a", 0, 0.8127, 0.9986], ["O", "2a", 0, 0.0189, 0.4902], ["O", "2a", 0, 0.1139, 0.8483], ["O", "2a", 0, 0.2615, 0.1373], ["O", "2a", 0, 0.3618, 0.4897], ["O", "2a", 0, 0.5072, 0.8217], ["O", "2a", 0, 0.6387, 0.5107], ["O", "2a", 0, 0.7281, 0.137], ["O", "2a", 0, 0.8859, 0.8703], ["O", "4b", 0.2402, 0.6218, 0.2681], ["O", "4b", 0.2426, 0.1359, 0.0801], ["O", "4b", 0.2457, 0.2387, 0.3888], ["O", "4b", 0.2473, 0.5104, 0.5744], ["O", "4b", 0.2485, 0.7553, 0.3895], ["O", "4b", 0.2476, 0.9926, 0.2281], ["O", "4b", 0.2489, 0.374, 0.2572], ["O", "4b", 0.2491, 0.8588, 0.1094]], "relaxed_in": "r²SCAN", "starting_structure": "a calculated one from the Materials Project"}, "values": {"filled_shells": {"Ru 4d": {"electrons_per_atom": 5.5, "centre_eV": -4.66, "lower_mark_eV": -6.7, "upper_mark_eV": -0.4}, "O 2p": {"electrons_per_atom": 5.0, "centre_eV": -3.09, "lower_mark_eV": -6.0, "upper_mark_eV": -1.0}}, "states_at_the_fermi_level_per_eV_per_atom": 0.28, "mean_states_per_eV_per_atom_in_ranges_from_the_fermi_level": {"−1.5 to 0 eV": 0.47, "−0.3 to 0 eV": 0.57, "0 to 0.3 eV": 0.17, "0 to 1.5 eV": 0.29}, "shares_at_the_fermi_level_percent": {"O 2p": 54, "Ru 4d": 41, "Sr 4d": 3, "the rest": 3}, "states_at_the_fermi_level_per_eV_per_atom_of_its_element": {"Sr 4d": 0.04, "Ru 4d": 0.73, "O 2p": 0.24}}, "ground_state": {"method": "r²SCAN", "program": "our DFT code", "energy_above_hull_meV_per_atom": 12, "magnetic_order": "ferrimagnetic"}, "notes_on_the_results": {"notes": ["Within 1.5 eV of the Fermi level the density of states, per eV and atom and averaged over about 0.1 eV, is highest (0.88) at +1.30 eV. Unaveraged, it is under 0.002, as in a gap or a very light band, from about +0.32 to +0.62 eV.", "The remaining notes are on the crystal's structure and ground state.", "The crystal's relaxation moved far from the starting structure.", "The crystal's relaxation began in space group Pnma with 76 atoms in the primitive cell, and didn't keep that symmetry.", "The ground state's Fermi level lies about 0.3 eV below a gap of about 0.4 eV, with 4 holes between them for every 76 atoms.", "The ground state leaves out spin–orbit coupling, which is strong on Ru, and can change or remove the moments, and with them the order and any gap."]}, "run_times": {"this_property": ["Our DFT code, r²SCAN single point with density of states, 2 runs (76 atoms, 84 k-points, 336-point k-mesh for the density of states, spin-polarised): 50 to 52 min each on 16 vCPUs (AMD EPYC).", "Of these, the runs added for the analysis of the shells (methods run: r²SCAN) used 13 vCPU-hours.", "Of these, the runs added for the analysis of the Fermi level (methods run: r²SCAN) used 14 vCPU-hours.", "A calculation may also rest on runs that weren't added for it."]}}